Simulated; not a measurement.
{"formula": "La3CoAl", "space_group": "C2/m", "property": "Bader charges", "method": {"name": "r²SCAN, with Bader's analysis of the density", "program": "our DFT code", "known_error": "In our tests on over 100 crystals, our DFT code's and VASP's mean charges of an element differed by 0.01 e in the median, and by about 0.3 e at most, in perchlorates, where our DFT code's match a calculation with all the electrons."}, "notes": ["Sites are numbered by element in the order of the structure's list, and are given only where an element's atoms differ by 0.05 e or more.", "A Bader charge is not an oxidation state: in a salt it's usually smaller, and in an alloy it also counts how the atoms share the space.", "Our own script averages the atoms' charges, and gives any maximum of the density on a bond between two like atoms of a non-metal or metalloid to those atoms.", "Electrons between the atoms, as in an electride, count as an atom's unless the density has a maximum there.", "The remaining notes are on the crystal's structure and ground state.", "r²SCAN puts the magnetic metals Cr, Fe and Co too low in energy beside many of their compounds, so one that has been made can seem unstable, most of all where that element is among its competing phases."], "values": {"mean_charges_e": {"La": 0.86, "Co": -1.3, "Al": -1.29}, "charges_of_unlike_sites_e": {"La1": 0.81, "La2": 0.84, "La3": 0.94}, "mean_basin_volumes_Å3": {"La": 27.7, "Co": 22.5, "Al": 32.2}}, "structure": {"cell": {"a": 11.365, "b": 5.302, "c": 9.942, "beta": 112.94}, "sites": [["La", "4i", 0.1196, 0, 0.2559], ["La", "4i", 0.1492, 0, 0.6369], ["La", "4i", 0.3723, 0, 0.0683], ["Co", "4i", 0.0837, 0, 0.937], ["Al", "4i", 0.4234, 0, 0.5709]], "relaxed_in": "r²SCAN", "starting_structure": "a calculated one from the Alexandria database"}, "ground_state": {"method": "r²SCAN", "program": "our DFT code", "energy_above_hull_meV_per_atom": 83, "magnetic_order": "none"}, "run_times": {"this_property": ["Our DFT code, r²SCAN single point with Bader charges (10 atoms, 375 k-points): 32 s on 16 vCPUs (AMD EPYC)."]}}